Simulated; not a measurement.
{"formula": "CuGa2AsSe2", "space_group": "I-4m2", "property": "shifts of the vibrations at Γ with pressure", "method": {"name": "harmonic modes at Γ, from force constants by perturbation theory in r²SCAN, in cells with 1% less and more volume, with the shape and atoms relaxed", "program": "The DFT code, with our own scripts for the modes and their slopes", "known_error": "In our tests on 14 insulators without moments, half of 62 measured slopes, all under 10 cm⁻¹ per GPa, were met within 0.4, and nine in ten within 1.1."}, "notes": ["A Grüneisen parameter is −d ln ν/d ln V, and a slope is that times the frequency over the bulk modulus, both at zero pressure and 0 K.", "In our tests, two codes' Grüneisen parameters differed by up to 0.15 for lines above 170 cm⁻¹, and mostly by up to 0.4 for those from 90 to 150, and none under 90 was compared. For a line near 90 cm⁻¹ that pressure softens fast, they were −5.9 and −4.4.", "Polar modes are taken at their transverse frequencies.", "The remaining notes are on the crystal's structure and ground state.", "r²SCAN puts Cu's and Ag's filled d levels too high, so such a compound's gap is typically 0.6 to 1.1 eV too narrow, and can close."], "structure": {"cell": {"a": 3.963, "c": 16.921}, "sites": [["Cu", "2a", 0, 0, 0], ["Ga", "4e", 0, 0, 0.3337], ["As", "2c", 0, 0.5, 0.25], ["Se", "4f", 0, 0.5, 0.5803]], "relaxed_in": "r²SCAN", "starting_structure": "a calculated one, made by putting other elements into a structure from the Materials Project or the Crystallography Open Database and relaxing it with the learned potential PET-OMat"}, "values": {"highest_mode_slope_cm-1_per_GPa": 4.3, "highest_mode_gruneisen_parameter": 1.12, "least_gruneisen_parameter_of_modes_from_50_cm-1": -0.6, "modes": [{"frequency_cm-1": 62, "symmetry": "E", "allowed_in": "Raman and infrared", "gruneisen_parameter": -0.4, "slope_cm-1_per_GPa": -0.4, "kinetic_energy_and_motion": "Cu 42%, Se 29%, Ga 17%"}, {"frequency_cm-1": 76, "symmetry": "E", "allowed_in": "Raman and infrared", "gruneisen_parameter": -0.6, "slope_cm-1_per_GPa": -0.7, "kinetic_energy_and_motion": "Ga 58%, Se 26%, As 16%"}, {"frequency_cm-1": 138, "symmetry": "B2", "allowed_in": "Raman and infrared", "gruneisen_parameter": 2.0, "slope_cm-1_per_GPa": 4.0, "kinetic_energy_and_motion": "Cu 76%; stretches Cu–Se"}, {"frequency_cm-1": 149, "symmetry": "A1", "allowed_in": "Raman", "gruneisen_parameter": 1.6, "slope_cm-1_per_GPa": 3.4, "kinetic_energy_and_motion": "Se 68%, Ga 32%"}, {"frequency_cm-1": 187, "symmetry": "E", "allowed_in": "Raman and infrared", "gruneisen_parameter": 2.66, "slope_cm-1_per_GPa": 7.1, "kinetic_energy_and_motion": "Se 55%, Cu 43%; stretches Cu–Se"}, {"frequency_cm-1": 199, "symmetry": "B2", "allowed_in": "Raman and infrared", "gruneisen_parameter": 1.61, "slope_cm-1_per_GPa": 4.5, "kinetic_energy_and_motion": "Se 59%, As 27%"}, {"frequency_cm-1": 217, "symmetry": "E", "allowed_in": "Raman and infrared", "gruneisen_parameter": 1.87, "slope_cm-1_per_GPa": 5.8, "kinetic_energy_and_motion": "Se 54%, Ga 46%"}, {"frequency_cm-1": 263, "symmetry": "E", "allowed_in": "Raman and infrared", "gruneisen_parameter": 1.28, "slope_cm-1_per_GPa": 4.8, "kinetic_energy_and_motion": "As 54%, Ga 46%; stretches Ga–As"}, {"frequency_cm-1": 265, "symmetry": "A1", "allowed_in": "Raman", "gruneisen_parameter": 1.06, "slope_cm-1_per_GPa": 4.0, "kinetic_energy_and_motion": "Ga 68%, Se 32%"}, {"frequency_cm-1": 269, "symmetry": "B2", "allowed_in": "Raman and infrared", "gruneisen_parameter": 1.12, "slope_cm-1_per_GPa": 4.3, "kinetic_energy_and_motion": "Ga 54%, As 41%; stretches Ga–As"}], "bulk_modulus_GPa": 70, "percent_change_of_axes_for_1_percent_of_volume": {"a": 0.34, "c": 0.33}}, "ground_state": {"method": "r²SCAN", "program": "dft", "energy_above_hull_meV_per_atom": 12, "magnetic_order": "none"}, "notes_on_the_results": {"notes": ["A separate calculation of its harmonic spectrum, by frozen waves, found no imaginary mode at its own wavevectors."]}, "run_times": {"this_property": ["r²SCAN relaxation in a fixed cell, 5 runs (6 atoms, 400 k-points): from 20 s (1 step) to 36 s (4 steps) on 4 vCPUs (AMD EPYC), summing to 2.3 min.", "r²SCAN DFPT Γ-point phonons with their ground state, 3 runs (6 atoms, 400 k-points): 26 to 31 s each on 16 vCPUs (AMD EPYC), summing to 87 s.", "Together these used 33 vCPU-minutes."]}}